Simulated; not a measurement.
{"formula": "Rb2Zn5As4", "space_group": "Cmcm", "property": "orbital make-up of the electronic states", "method": {"name": "r²SCAN, with Löwdin's projections of the states", "program": "our DFT code", "known_error": "In our tests on 61 crystals, our DFT code and VASP agreed within 0.05 eV on a centre and 1 point on a share nine times in ten, but another choice of orbitals often changes a share by 10 to 60% of itself, and typically moves a centre by 0.1 eV, or by 0.3 for an early metal's d and 0.7 for a metal's p."}, "notes": ["Our DFT code projects the states on free atoms' orbitals, made orthogonal by Löwdin's method, and our own script averages over energy, so counts and shares are approximate.", "A shell's centre is the mean energy of the middle 80% of its filled states, over all its element's atoms, and its marks are the means around their 10% and 90% points. Its count includes its share of the bonds, so a formally empty shell has one too.", "In our tests against measurement (in arXiv:1505.05245 and arXiv:2007.11150), r²SCAN put the d states of Zn and Cd 1.6 to 3.2 eV too high.", "Energies are from the valence-band top, and states are counted down to −17 eV. A shell may have gaps between its marks, so its centre is a mean and needn't be a level. Weight in a distant band can pull a mark far out, and the centre too.", "The shares of the highest filled and the lowest empty state are means over any states that are degenerate with them. Those within 0.3 eV can differ, since a flatter band nearby can outweigh that state.", "These states are calculated without spin–orbit coupling, which would split Rb 4p."], "caution": "Some of these results are doubtful; see the notes after them.", "structure": {"cell": {"a": 11.647, "b": 7.105, "c": 11.745}, "sites": [["Rb", "8e", 0.2174, 0, 0], ["Zn", "4c", 0, 0.0111, 0.25], ["Zn", "8f", 0, 0.344, 0.6082], ["Zn", "8g", 0.1442, 0.3845, 0.25], ["As", "8f", 0, 0.2819, 0.0999], ["As", "8g", 0.1559, 0.7583, 0.25]], "relaxed_in": "r²SCAN", "starting_structure": "a measured one from the Crystallography Open Database"}, "values": {"filled_shells": {"Rb 4p": {"electrons_per_atom": 6.0, "centre_eV": -11.86, "lower_mark_eV": -12.4, "upper_mark_eV": -11.2}, "Zn 3d": {"electrons_per_atom": 10.0, "centre_eV": -7.25, "lower_mark_eV": -7.5, "upper_mark_eV": -7.0}, "As 4s": {"electrons_per_atom": 1.8, "centre_eV": -10.72, "lower_mark_eV": -12.2, "upper_mark_eV": -5.7}, "As 4p": {"electrons_per_atom": 4.7, "centre_eV": -2.54, "lower_mark_eV": -5.9, "upper_mark_eV": -0.8}}, "shares_within_0.3_eV_of_the_valence_band_top_percent": {"As 4p": 90, "Zn 3d": 4, "the rest": 5}, "shares_within_0.3_eV_of_the_conduction_band_bottom_percent": {"As 4s": 11, "As 4p": 10, "Zn 3d": 1, "the rest": 78}, "shares_of_the_highest_filled_state_percent": {"As 4p": 90, "Zn 3d": 5, "the rest": 5}, "shares_of_the_lowest_empty_state_percent": {"As 4s": 13, "As 4p": 1, "the rest": 86}}, "ground_state": {"method": "r²SCAN", "program": "our DFT code", "energy_above_hull_meV_per_atom": 4, "magnetic_order": "none"}, "notes_on_the_results": {"notes": ["The highest energy at which Rb 4p holds most of the states is −11.48 eV, with no empty range between that and the next filled states.", "The rest of the states lies in shells that aren't named, such as most elements' outer s, or in no orbital, as between the atoms. At the conduction-band bottom it is so large that the named shells are a poor description. Most metals' empty p shells aren't projected on, so their neighbours' counts and shares take in part of that weight.", "The remaining notes are on the crystal's structure and ground state.", "At its size, the gap in r²SCAN is typically 20 to 40% too narrow, by our tests, and can be under half the real one."]}, "run_times": {"this_property": ["Our DFT code, r²SCAN single point with density of states (22 atoms, 75 k-points, 405-point k-mesh for the density of states): 49 s on 16 vCPUs (AMD EPYC)."]}}